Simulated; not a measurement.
{"formula": "Zr3Co2", "space_group": "Immm", "property": "plasma frequency and Fermi velocity", "method": {"name": "r²SCAN", "program": "The DFT code and BoltzTraP2 26.3.1", "known_error": "In our tests on 28 metals, its plasma frequencies missed the measured ones by 13% in the median and were mostly too high, most of all in the magnets Fe and FeSn, at 1.7 and 2.6 times the measured."}, "notes": ["BoltzTraP2 interpolated the bands from 507 irreducible k-points. The sums over the Fermi surface are at 300 K, without spin–orbit coupling. The plasma frequency is Drude's, unscreened. All electrons are taken to have one mean free path λ, which isn't calculated. Correlations that make electrons heavier are left out.", "These are the figures of the magnetic order that is given, and can change much with that order.", "The remaining notes are on the crystal's structure and ground state.", "r²SCAN puts the magnetic metals Cr, Fe and Co too low in energy beside many of their compounds, so one that has been made can seem unstable, most of all where that element is among its competing phases."], "caution": "The crystal's structure or ground state is in some doubt; see the notes after the results.", "structure": {"cell": {"a": 3.89, "b": 5.474, "c": 8.229}, "sites": [["Zr", "2a", 0, 0, 0], ["Zr", "4j", 0.5, 0, 0.3015], ["Co", "4h", 0, 0.2221, 0.5]], "relaxed_in": "r²SCAN", "starting_structure": "a calculated one from the Alexandria database"}, "values": {"plasma_frequency_eV": 3.48, "rms_fermi_velocity_1e5_m_per_s": 2.96, "resistivity_times_mean_free_path_1e-16_ohm_m2": 12.7, "lowest_plasma_frequency_eV": 3.28, "highest_plasma_frequency_eV": 3.59, "resistivity_times_mean_free_path_along_best_axis_1e-16_ohm_m2": 11.4, "resistivity_times_mean_free_path_along_worst_axis_1e-16_ohm_m2": 14.5}, "ground_state": {"method": "r²SCAN", "program": "dft", "energy_above_hull_meV_per_atom": 141, "magnetic_order": "antiferromagnetic", "kind_of_order_is_decided_in_this_method": false}, "notes_on_the_results": {"notes": ["The plasma frequency is 3.59 eV along b, 3.57 along a and 3.28 along c, with a root mean square of 3.48. On their own k-mesh, these sums have 0.93 states per eV and atom at the Fermi level.", "The resistivity times λ is 11.4 × 10⁻¹⁶ Ω m² along a, 12.6 along b and 14.5 along c, with a harmonic mean of 12.7.", "The remaining notes are on the crystal's structure and ground state.", "The magnetic order is undecided, since the lowest states are too close to rank with confidence. DFT often gives a metal weak moments that the real one lacks, so this one's may not be real."]}, "run_times": {"this_property": ["r²SCAN single point with band energies, 5 runs (10 atoms, 540 k-points, spin-polarised): from 19 s (bands at 320 k-points) to 46 s (bands at 210 k-points) on 16 vCPUs, summing to 2.5 min.", "BoltzTraP2, band interpolation and Boltzmann transport, 3 runs (10 atoms, 20 bands): from 7 s (210 irreducible k-points) to 8 s (84 irreducible k-points) on 4 vCPUs (Intel Xeon), summing to 22 s.", "Together these used 42 vCPU-minutes."]}}